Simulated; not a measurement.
{"formula": "Ti2Co3Ga", "space_group": "P-3m1", "property": "magnetic ground state among collinear orders", "method": {"name": "r²SCAN", "program": "dft", "known_error": "On metals of V to Ni other than oxides and halides in our tests, it told rightly whether a magnet has a net moment or is an antiferromagnet in 82 of 96, made strong magnets' net moments 14% too large on average, and gave moments to 13 of 22 that have no magnetic order. Its competing phases and elements may have used any of our builds. Put on one zero, their energies agreed within 0.13 meV per atom in nine of ten, but about one magnetic run in fifty ended in another state."}, "notes": ["The moments are spins alone, and a site's is that within a sphere whose radius is about 0.4 of its atom's shortest bond.", "A label such as Ti1 counts that element's sites, in the structure's order.", "The polarisation is averaged over about 0.1 eV.", "r²SCAN puts the magnetic metals Cr, Fe and Co too low in energy beside many of their compounds, so one that has been made can seem unstable, most of all where that element is among its competing phases.", "r²SCAN can give a metal moments that are too large, or that the real one lacks, and can choose the wrong order."], "caution": "Some of these results are doubtful; see the notes after them.", "structure": {"cell": {"a": 4.135, "c": 10.197}, "sites": [["Ti", "1a", 0, 0, 0], ["Ti", "1b", 0, 0, 0.5], ["Ti", "2d", "1/3", "2/3", 0.1771], ["Co", "2c", 0, 0, 0.248], ["Co", "2d", "1/3", "2/3", 0.4185], ["Co", "2d", "1/3", "2/3", 0.9188], ["Ga", "2d", "1/3", "2/3", 0.6641]], "relaxed_in": "r²SCAN", "starting_structure": "a calculated one from the Alexandria database"}, "values": {"magnetic_order": "ferromagnetic", "kind_of_order_is_decided_in_this_method": true, "net_moment_μB_per_formula_unit": 2.0, "magnetisation_T": 0.31, "site_moments_μB": {"Ti1": -0.36, "Ti2": -0.31, "Ti3": -0.3, "Co1": 1.06, "Co2": 0.96, "Co3": 1.24}, "spin_polarisation_at_fermi_level_percent": 100, "whole_band_gap_of_the_insulating_spin_eV": 0.7, "list_of_orders": [{"order": "parallel spins", "energy_meV_per_magnetic_atom": 0}, {"order": "spins opposed in none of the Co3–Co3 pairs at 2.91 Å and all of the Co2–Co2 pairs at 2.91 Å", "energy_meV_per_magnetic_atom": 12.5}, {"order": "spins opposed in 1/6 of the Co3–Co3 pairs at 2.91 Å and 1/6 of the Co2–Co2 pairs at 2.91 Å", "energy_meV_per_magnetic_atom": 30}, {"order": "spins opposed in all of the Co3–Co3 pairs at 2.91 Å and none of the Co2–Co2 pairs at 2.91 Å", "energy_meV_per_magnetic_atom": 50}]}, "ground_state": {"method": "r²SCAN", "program": "dft", "energy_above_hull_meV_per_atom": 8}, "notes_on_the_results": {"notes": ["By their coarse meshes of k-points, the list's energies can be several meV off.", "The opposed moments on Ti are too small to count in the order's name, and over 0.5 μB they would make it ferrimagnetic.", "This is the lowest state found from 35 collinear starts. The list's distances and energies, per Co, are from rougher runs with fewer k-points, on the structure relaxed from parallel spins. With the two compared states relaxed and with the full k-points, the best other state lies 10.8 meV per Co higher. The best other state turns over less often than the simplest orders do, as with two layers up and two down, or unevenly, as with one spin in four. Against parallel spins, the lowest of the simplest lies at +34 meV per Co with the full k-points. The list leaves out further states, from +43 up.", "It is a half-metal, with its gap in the minority spin."]}}